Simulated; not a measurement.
{"formula": "PuHBr2", "space_group": "P6_3/mmc", "property": "refractive index and optical absorption", "method": {"name": "r²SCAN+rVV10 by independent particles, moved to HSE06's gap, without excitons, local fields, phonons or spin–orbit coupling", "program": "dft", "known_error": "We have no test on magnets, and in our tests on 54 other crystals with direct gaps over 1.2 eV, it missed the refractive index measured below the gap by 3% on average."}, "notes": ["Spin–orbit coupling, which is left out, splits a partly filled f shell, and may change the gap and this spectrum markedly.", "The onsets share the error of HSE06's gap. We have no test on such magnets, and in our tests on four magnetic dioxides of actinides HSE06 missed the measured gap by 0.3 eV on average.", "The remaining notes are on the crystal's structure and ground state.", "A partly filled 5f shell has several states in r²SCAN, and a calculation can end in one that is up to 0.1 eV per atom above the lowest, with another gap and another ranking of the magnetic orders.", "r²SCAN puts the filled 5f levels of plutonium too high and the empty ones too low, so the real gap may be much wider than r²SCAN's, as it was by 1.5 to 2 eV in our tests of three dioxides.", "With spin–orbit coupling a gap in r²SCAN+rVV10 is usually too narrow, so it needn't be nearer the real one than the gap without.", "r²SCAN+rVV10 can choose the wrong magnetic order, or give one to a crystal that really has none."], "caution": "Some of these results are doubtful; see the notes after them.", "values": {"refractive_index_at_long_wavelengths": 2.02, "electronic_permittivity": 4.06, "refractive_index_at_589_nm": 2.07, "refractive_index_at_589_nm_by_polarisation": {"across c": 2.1, "along c": 2.01}, "birefringence_at_long_wavelengths": 0.077, "birefringence_at_589_nm": 0.101, "abbe_number": 23, "onset_of_direct_absorption_at_1_per_μm_eV": 3.15, "onset_above_band_gap_eV": 0.0, "onset_of_direct_absorption_at_10_per_μm_eV": 3.22, "direct_absorption_at_589_nm_per_μm": 0, "efficiency_of_an_ideal_solar_cell_0.5_μm_thick_by_direct_absorption_percent": 2.5}, "structure": {"cell": {"a": 3.937, "c": 13.955}, "sites": [["Pu", "2b", 0, 0, 0.25], ["H", "2c", "1/3", "2/3", 0.25], ["Br", "4f", "1/3", "2/3", 0.6112]], "relaxed_in": "r²SCAN+rVV10", "starting_structure": "a calculated one, made by putting other elements into a structure from the Materials Project or the Crystallography Open Database and relaxing it with the learned potential PET-OMat"}, "ground_state": {"method": "r²SCAN+rVV10", "program": "dft", "energy_above_hull_meV_per_atom": 0, "magnetic_order": "antiferromagnetic", "kind_of_order_is_decided_in_this_method": false}, "notes_on_the_results": {"notes": ["Every transition is moved up by 2.46 eV, which makes the least direct gap 3.15 eV, as in HSE06. That is also its band gap.", "The transition across r²SCAN+rVV10's least direct gap is forbidden or nearly so: its Kane energy 2|p|²/m is under 0.01 eV. No transition at that point up to 3.0 eV higher has a mean Kane energy of 1 eV. But absorption is strong just above that gap, so the transition across the least direct gap doesn't describe the edge.", "Some polarisation reaches 1 per μm at 3.15 eV, and at 3.29 eV all of them do, a spread of 0.14 eV. By axis, it is first reached at 3.15 eV across c and 3.29 eV along c.", "Up to 10 eV, the mean ε₂, smoothed by 0.1 eV, has peaks of 1.1 at 3.3 eV, 0.63 at 4.8 eV, 2.0 at 5.8 eV and 4.7 at 7.9 eV.", "Sunlight (AM1.5G) offers 1.2 mA/cm² above the band gap of 3.15 eV, of which a film 500 nm thick on a mirror, with no reflection at its front, absorbs 0.9. With only the radiative loss of a perfect absorber with that gap, a film's efficiency would be 2.5%. That is as uncertain as the absorption near the edge.", "The shift exceeds the gap that it corrects, so the strength of the absorption near the edge is uncertain. Where that absorption is strong, the index is uncertain too, even at long wavelengths. In a magnet one shift for all transitions is crude, and those within an ion's own shell, which colour many such crystals, are missing. Its magnetic order, with its orbitals, has less symmetry than the given structure, and so adds to any difference between polarisations. Domains, or warmth, would average that part out. Local fields would lower the index and the absorption most for light polarised perpendicular to its layers. In our tests on four layered semiconductors, that index less the one within the layers was 0.2 to 0.6 too high, so a large birefringence may be half the real one, and a small one many times too small or of the wrong sign. With Pu, spin–orbit coupling could lower the edge by anything from almost nothing to about 1.2 eV, and no value from this spectrum is corrected for that. If p, d or f levels of Pu form a band edge, spin–orbit coupling mixes them, which can brighten a weak or forbidden transition, though not one that parity forbids, and can shrink the spread between polarisations. r²SCAN+rVV10 misplaces the f levels of Pu, so the transitions from or to them are unreliable.", "The order of its spins splits polarisations that the given structure makes alike, so the spread of the onsets is unsure, and the birefringence may owe something to that order.", "The remaining notes are on the crystal's structure and ground state.", "The ground state's moments on plutonium are the spins alone, without the orbital moments that spin–orbit coupling brings. The real moments on plutonium, and their order, may be quite different, or they may vanish.", "The magnetic order is undecided, since the lowest states are too close to rank with confidence.", "In its magnetic order, a distortion shifts atoms by up to 0.03 Å, which is averaged out in the structure that is given."]}, "run_times": {"this_property": ["HSE06 single point with band energies, 2 runs (32 atoms, 15 k-points, bands at 6 k-points, spin-polarised): 43 min to 1.7 h each on 32 vCPUs (Intel Xeon).", "PBEsol+U single point, with its SCF unconverged (32 atoms, 9 k-points, spin-polarised): 11 min on 4 vCPUs (Intel Xeon).", "PBEsol+U single point, 2 runs (32 atoms, 9 k-points, spin-polarised): 64 s to 12 min each on 4 vCPUs (Intel Xeon).", "PBEsol+U search for the lowest filling of the orbitals (32 atoms, 9 k-points, spin-polarised, light settings): 11 min on 4 vCPUs (AMD EPYC).", "r²SCAN+rVV10 single point with independent-particle optics, 2 runs (32 atoms, 48 k-points, spin-polarised): 25 min (1 k-point for the optics, 143 empty bands) and 1.8 h (234 empty bands, k·p interpolation between the k-points) on 16 vCPUs (Intel Xeon).", "Together these used 116 vCPU-hours."]}}